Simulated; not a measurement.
{"formula": "CaAg2GeS4", "space_group": "I222", "property": "piezoelectric response", "method": {"name": "r²SCAN, from the Berry phases and stresses of strained cells, the Born charges and the vibrations at Γ, at 0 K", "program": "dft", "known_error": "In our tests of r²SCAN on three crystals like wurtzite, d₃₃ was 2 to 20% from the measured one, and a soft crystal's coefficients, or those whose electrons' and atoms' parts largely cancel, can be much further off."}, "notes": ["The coefficients are the independent ones of one domain, in Voigt's notation, with x along a and y in the plane of a and b. e is for a held strain, and d for a free crystal. Both change sign in the inverted crystal.", "The remaining notes are on the crystal's structure and ground state.", "r²SCAN puts Cu's and Ag's filled d levels too high, so such a compound's gap is typically 0.6 to 1.1 eV too narrow, and can close."], "values": {"largest_longitudinal_e_C_per_m2": 0.64, "largest_longitudinal_d_pC_per_N": 30.4, "largest_shear_d_pC_per_N": 64.4, "size_of_hydrostatic_d_pC_per_N": 0.0, "largest_longitudinal_g_mV_m_per_N": 190, "largest_thickness_coupling_k2_percent": 4.8, "largest_shear_thickness_coupling_k2_percent": 22.3, "largest_clamped_film_e31f_C_per_m2": 0.98, "largest_harvesting_figure_GPa": 6.3, "e_C_per_m2": {"e14": 0.61, "e25": 0.29, "e36": 0.76}, "d_pC_per_N": {"d14": 64.4, "d25": 29.7, "d36": 64.2}, "elastic_constants_GPa": {"C11": 104, "C12": 32.8, "C13": 44.7, "C22": 68.3, "C23": 28.4, "C33": 41.2, "C44": 9.5, "C55": 9.9, "C66": 11.8}}, "structure": {"cell": {"a": 6.842, "b": 7.147, "c": 7.164}, "sites": [["Ag", "4g", 0, 0.2914, 0], ["Ca", "2b", 0.5, 0, 0], ["Ge", "2c", 0, 0, 0.5], ["S", "8k", 0.1866, 0.1817, 0.3225]], "relaxed_in": "r²SCAN", "starting_structure": "a calculated one, made by putting other elements into a structure from the Materials Project or the Crystallography Open Database and relaxing it with the learned potential PET-OMat"}, "ground_state": {"method": "r²SCAN", "program": "dft", "energy_above_hull_meV_per_atom": 33, "magnetic_order": "none"}, "notes_on_the_results": {"notes": ["The longitudinal e is largest in size along (x, y, z) = (0.58, 0.58, 0.58), at +0.64 C/m². Of that, +0.28 comes from the electrons with the atoms held, and +0.36 from the atoms' shifts, to which the vibration at 76 cm⁻¹ (52% Ca, 18% Ge, 16% S and 14% Ag, by kinetic energy) gives +0.24.", "A plate's most nearly longitudinal thickness vibration has a coupling k² of up to 4.8%, with the plate's normal along (x, y, z) = (0.49, 0.63, 0.61). Along it, the static permittivity with the cell held is 15.0, and the stiffness against stretching is 58 GPa. A shear thickness vibration's k² is up to 22.3%, with the normal along (x, y, z) = (0.72, 0.00, 0.70). Its motion is along (x, y, z) = (0.00, 1.00, 0.00), with an e of 0.69 C/m² in size and a stiffness at zero field of 10.7 GPa. The static permittivity along that normal is 17.3.", "In a film that its substrate holds in the plane, the transverse coefficient e₃₁,f, which is the charge on its faces for a stretch in the plane, is up to 0.98 C/m² in size, with the film's normal along (x, y, z) = (0.48, 0.48, 0.74). With that normal, e₃₁,f is −0.98 C/m² for a stretch along (x, y, z) = (−0.62, 0.78, −0.10), against −0.41 for one across that. Of the −0.98, −0.38 comes from the electrons with the atoms held, and −0.60 from the atoms' shifts, to which the vibration at 76 cm⁻¹ (52% Ca, 18% Ge, 16% S and 14% Ag, by kinetic energy) gives −0.59. The harvesting figure e₃₁,f²/ε is up to 6.3 GPa, with the normal along (x, y, z) = (0.48, 0.57, 0.67), where e₃₁,f is 0.97 C/m² in size and the film's relative permittivity is 16.7.", "In size, the largest longitudinal d is 30.4 pC/N, along (x, y, z) = (0.58, 0.58, 0.58). The largest voltage coefficient g of a plate with electrodes on its faces, which is d over the free crystal's permittivity, both along its normal, is 190 mV m/N, along (x, y, z) = (0.56, 0.66, 0.50). The largest shear coefficient of any cut is 64.4 pC/N in size, with the field along a, and the shear in the plane normal to the field. The crystal isn't polar, so an equal pressure on all sides gives no polarisation."]}, "run_times": {"this_property": ["r²SCAN DFPT Γ-point phonons, permittivity and Born charges with their ground state (8 atoms, 5×5×5 k-mesh, further k-points of its own for the field's response): 30 s on 16 vCPUs (AMD EPYC).", "r²SCAN single point with Berry-phase polarisation (8 atoms, 8×8×8 k-mesh): 67 s on 4 vCPUs (Intel Xeon).", "r²SCAN single point with Berry-phase polarisation, 6 runs (8 atoms, 8×8×8 k-mesh): 12 to 18 s each on 16 vCPUs, summing to 88 s.", "Together these used 36 vCPU-minutes."]}}